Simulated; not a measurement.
{"formula": "TmFeO3", "space_group": "Pnma", "property": "the electronic and static permittivities, Born charges and optical vibrations at Γ", "method": {"name": "the dielectric response, starting from the crystal as relaxed in r²SCAN+rVV10", "program": "our DFT code", "run_in": "r²SCAN+rVV10, with HSE06's ε∞", "as_run": ["Our DFT code calculated the vibrations at Γ and the Born charges in r²SCAN+rVV10, from the forces and the Berry phases with atoms moved, for the relaxed crystal, in its magnetic order. Perturbation theory here doesn't take that functional with spin, so the electronic permittivity is HSE06's, on the same structure. In our tests HSE06's electronic permittivity was 5% below the measured one in MnO, and 7 to 25% below PBEsol+U's in four oxides."], "by_quantity": ["birefringence: HSE06, on the structure from r²SCAN+rVV10, of the electrons alone, at long wavelengths; in size", "electronic permittivity: HSE06, on the structure from r²SCAN+rVV10", "refractive index: HSE06, on the structure from r²SCAN+rVV10, of the electrons alone, at long wavelengths"], "in_general": "Perturbation theory gives the electronic permittivity and, except in most magnets, the Born charges. Where it can't take the ground state's functional, another stands in. Harmonic vibrations give the ions' part. Against measurements, r²SCAN's electronic permittivity was typically 5% off (HSE06's 2%), at worst 31% high or 66% low, and the top frequency 3%. Across 120 crystals, r²SCAN's static permittivity was typically 4% off below 20, and 21% above. Our DFT code gives the electrons' response and force constants. A repeat uses VASP. Our own scripts take slopes where runs give only forces or Berry phases, impose symmetry and sum rules, find the modes, and apply Gonze and Lee's formulas.", "caveats": ["Our PAW files hold the 4f electrons of Tm in the core, as those of a trivalent ion, so its 4f moments and levels are left out unless a method treats that shell by name."]}, "notes": ["Our DFT code calculated the vibrations at Γ and the Born charges in r²SCAN+rVV10, from the forces and the Berry phases with atoms moved, for the relaxed crystal, in its magnetic order. Perturbation theory here doesn't take that functional with spin, so the electronic permittivity is HSE06's, on the same structure. In our tests HSE06's electronic permittivity was 5% below the measured one in MnO, and 7 to 25% below PBEsol+U's in four oxides."], "values": {"electronic_permittivity": "4.94 (in HSE06, on the structure from r²SCAN+rVV10)", "static_permittivity": 27.0, "refractive_index": "2.223 (in HSE06, on the structure from r²SCAN+rVV10)", "birefringence": "0.06 (in HSE06, on the structure from r²SCAN+rVV10)", "lowest_optical_vibration_at_Γ_in_cm⁻¹": "72 (in r²SCAN+rVV10)", "highest_vibration_at_Γ_without_the_longitudinal_shift_in_cm⁻¹": "638 (in r²SCAN+rVV10)", "highest_vibration_at_Γ_with_the_longitudinal_shift_in_cm⁻¹": 705}, "structure": {"cell": {"a": 5.55, "b": 7.511, "c": 5.172}, "sites": [["Tm", "4c", 0.0746, 0.25, 0.4778], ["Fe", "4a", 0, 0, 0], ["O", "4c", 0.455, 0.25, 0.6215], ["O", "8d", 0.1927, 0.5614, 0.6888]], "relaxed_in": "r²SCAN+rVV10", "starting_structure": "a measured one from the Crystallography Open Database"}, "notes_on_the_results": {"notes": ["Electronic permittivity ε∞, with the ions held: 5.08 along a, 4.81 along b and 4.93 along c, with a mean of 4.94. Well below the gap and above the vibrations, the mean gives a refractive index of 2.223, and the birefringence is 0.060.", "Born charges in e, as means over directions: Tm +3.79 (principal values +3.53, +3.69 and +4.16), Fe +4.30, O1 −2.71 (principal values −3.34, −2.81 and −1.96), O2 −2.69 (principal values −3.54, −2.39 and −2.15).", "Static permittivity, with the ions free and the cell held: 25.3 along a, 29.6 along b and 26.0 along c, with a mean of 27.0. Of the 22.0 that the ions add to the mean, 3.79 comes from the vibration at 151 cm⁻¹ (kinetic energy 56% O, 28% Tm and 16% Fe), 3.12 from that at 245 cm⁻¹ (68% Fe and 30% O) and 3.09 from that at 237 cm⁻¹ (57% O and 38% Fe). The polar vibrations' mean frequency, weighted by what each adds and taken over inverse squares, is 223 cm⁻¹.", "Optical vibrations at Γ, without the longitudinal shift, run from 72 to 638 cm⁻¹, and number 57. The lowest one's kinetic energy is 77% Tm and 14% O, and the highest one's 100% O. With the field that a long polar wave brings, the highest frequency in any direction is 705 cm⁻¹, and that vibration's kinetic energy is 81% O and 15% Fe.", "For comparison, the crystal was relaxed again and calculated wholly in PBEsol, with a U of 3.5 eV on Fe, without dispersion forces. Its volume there is 0.7% larger. That gives a mean electronic permittivity of 6.37 and a static one of 27.0, with the lowest vibration at 67 cm⁻¹."]}, "run_times": {"this_calculation": ["Our DFT code, r²SCAN+rVV10 finite-difference Γ-point phonons with their ground state (20 atoms, 72 k-points, spin-polarised): 18 min on 16 vCPUs (AMD EPYC).", "Our DFT code, r²SCAN+rVV10 single point with Berry-phase polarisation, 18 runs (20 atoms, 144 k-points, spin-polarised): 55 s to 3.7 min each on 16 vCPUs, summing to 33 min.", "Our DFT code, HSE06 single point (20 atoms, 24 k-points, spin-polarised): 1.9 min on 16 vCPUs (AMD EPYC).", "Our DFT code, HSE06 DFPT permittivity and Born charges with their ground state (20 atoms, 24 k-points, spin-polarised): 8.6 min on 32 vCPUs (AMD EPYC).", "Our DFT code, PBEsol+U single point (20 atoms, 54 k-points, spin-polarised): 42 s on 4 vCPUs (Intel Xeon).", "Our DFT code, PBEsol+U single point (20 atoms, 200 k-points, spin-polarised): 14 s on 16 vCPUs (AMD EPYC).", "Our DFT code, PBEsol+U relaxation (20 atoms, 54 k-points, spin-polarised, 6 steps): 26 s on 16 vCPUs (AMD EPYC).", "Our DFT code, PBEsol+U single point with band energies, 2 runs (20 atoms, 200 k-points, spin-polarised): 14 s (bands at 35 k-points) and 25 s (bands at 101 k-points) on 16 vCPUs (AMD EPYC).", "Our DFT code, PBEsol+U DFPT Γ-point phonons, permittivity and Born charges with their ground state (20 atoms, 72 k-points, 288-point k-mesh for the field's response in a reduced basis, spin-polarised): 12 min on 16 vCPUs (AMD EPYC).", "Together these used 22 vCPU-hours."]}}